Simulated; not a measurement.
{"material": "amorphous Ge₃₈S₃₆Te₂₆", "family": "selector and phase-change alloys", "design": {"base": "Ge", "second": "Te", "second_percent": 26, "third": "S", "third_percent": 36, "fourth": null, "fourth_percent": 0}, "nominal_atomic_percent": {"Ge": 38.0, "S": 36.0, "Te": 26.0}, "method": "One cell of this glass, which learned potentials quenched from the melt and DFT then relaxed. One cell's values scatter about the glass's. The melts were cooled under a load, which was chosen to bring six trial glasses near their measured densities. So fast a quench leaves more disorder than a real glass has, and the composition may really crystallise or unmix. VASP then calculated the cells in r²SCAN+rVV10 at one k-point, without spin. A cell counts as relaxed if no force is over 0.15 eV/Å. A learned potential proposes how the ions follow a strain or a field, and directions in which it slides are pinned. That can leave one cell's modulus a fifth too high. The moduli are Voigt's averages, an upper bound. Neighbours are counted within 0.4 Å of the sum of their covalent radii but not across four-membered rings, and their means are over the atoms. The mean bond length averages each kind of bond's median. The formation energy is from the elements' crystals and molecules, whose runs had their own cutoff and k-meshes, with no correction. The electrons' responses are plain r²SCAN's. The spectrum is of independent electrons on a finer mesh, with the empty bands raised by HSE06's shift. Tauc's line is fitted where α is 100,000 to 400,000 per cm. The index is at 1550 nm, from that spectrum alone. The index leaves out the defects' absorption, below the Tauc gap or under 0.25 eV in r²SCAN. A nearly gapless cell's index can be a fifth from the others'.", "check_against_measurements": {"summary": "Against measurements on chalcogenide films and glasses, this method's mean error, and its root-mean-square error in a change, were: density 3% low and 4% (32 cases, and 1 with no value); Young's modulus 14% low and 20% (32 cases); index 7% high and 11% (18 cases); dielectric constant κ 4% high and 24% (8 cases, and 2 with no value); Tauc gap 22% low and 29% (27 cases). Over amorphous materials of all sorts, they were 1% high and 2% for 50 bond lengths, and 1% high and 13% for 53 coordination numbers. Between like materials the Tauc gap did no better than predicting no change. There were too few cases to judge dielectric constant κ. No formation energy or thermal conductivity was compared.", "properties": {"density": {"bar": "met", "least_change_taken_as_resolved": "10%"}, "Young's modulus": {"bar": "missed, with an error in a change of 20%, against a bar of 13% and 44% for predicting no change", "least_change_taken_as_resolved": "22%"}, "refractive index": {"bar": "missed, with an error in a change of 11%, against a bar of 3.5% and 22% for predicting no change", "least_change_taken_as_resolved": "13%"}, "mean bond length": {"bar": "missed, with an error in a change of 2.7% among films, against a bar of 2% and 22% for predicting no change", "least_change_taken_as_resolved": "4%"}, "mean coordination number": {"bar": "missed, with an error in a change of 13% (15% among films), against a bar of 10% and 69% for predicting no change", "least_change_taken_as_resolved": "17%"}}, "failed": {"Tauc gap, between like materials": "an error in a change of 29%, against a bar of 9% and 24% for predicting no change"}}, "atoms_in_the_cell": {"Ge": 38, "S": 36, "Te": 26}, "density_g_per_cm3": 4.199, "youngs_modulus_gpa": 22.328, "mean_coordination": 2.74, "mean_bond_length_angstrom": 2.436, "formation_energy_ev_per_atom": -0.12, "static_dielectric_constant": 16.242, "refractive_index": 3.157, "bulk_modulus_gpa": 16.78, "shear_modulus_gpa": 8.734, "electronic_dielectric_constant": 9.234, "hse06_gap_between_levels_at_gamma_ev": 1.137, "failures": [], "structure_from_the_learned_potential": {"cubic_cell_side_angstrom": 14.156, "positions_angstrom": {"Ge": [[11.285, 11.647, 13.995], [3.684, 13.84, 13.377], [7.734, 6.722, 1.712], [9.943, 10.207, 12.483], [13.14, 9.522, 12.003], [8.956, 7.942, 12.912], [6.08, 11.455, 13.637], [9.684, 3.905, 8.046], [7.791, 0.155, 12.123], [3.013, 2.56, 4.785], [1.046, 2.102, 8.131], [13.234, 11.422, 3.17], [2.545, 9.377, 7.615], [2.976, 11.932, 3.729], [2.968, 3.358, 7.251], [6.868, 12.193, 3.039], [4.604, 11.519, 9.513], [4.457, 6.44, 8.875], [11.043, 1.361, 12.725], [9.74, 4.377, 13.976], [11.211, 6.044, 5.99], [4.266, 6.073, 5.726], [8.297, 12.866, 6.232], [1.492, 8.632, 3.702], [4.021, 0.575, 8.265], [9.617, 2.738, 3.578], [1.661, 14.002, 1.053], [11.706, 1.339, 9.308], [2.853, 3.048, 13.348], [3.757, 6.042, 1.256], [1.421, 6.428, 13.106], [5.996, 1.128, 5.332], [1.58, 6.4, 2.41], [13.453, 3.6, 5.209], [5.964, 7.822, 11.437], [12.403, 12.566, 11.799], [14.08, 9.563, 5.479], [8.718, 5.063, 10.598]], "S": [[8.308, 7.319, 10.748], [0.245, 11.756, 5.222], [5.184, 5.698, 10.815], [4.613, 2.673, 8.609], [7.671, 3.909, 9.026], [1.914, 4.556, 11.966], [5.949, 6.615, 7.267], [2.643, 5.534, 7.872], [4.051, 0.177, 6.019], [2.746, 11.512, 8.215], [3.282, 7.52, 13.744], [3.49, 1.421, 11.933], [9.474, 0.233, 13.823], [0.37, 8.856, 7.557], [11.671, 3.325, 13.606], [10.635, 1.995, 7.447], [11.258, 9.579, 10.733], [9.313, 4.865, 6.053], [8.116, 4.05, 12.484], [8.663, 3.622, 1.626], [0.061, 6.251, 0.774], [12.822, 4.85, 6.955], [6.94, 7.913, 13.886], [10.746, 5.111, 9.642], [0.164, 11.357, 11.56], [3.491, 8.412, 9.422], [10.433, 6.534, 13.891], [6.719, 11.659, 5.204], [13.055, 0.46, 12.525], [6.033, 13.813, 13.874], [1.936, 0.196, 8.928], [12.52, 9.617, 14.124], [5.514, 13.563, 9.396], [7.586, 0.78, 6.809], [10.036, 1.68, 10.766], [2.803, 14.075, 2.98]], "Te": [[12.043, 12.948, 9.142], [10.724, 13.191, 5.328], [6.589, 0.61, 2.871], [7.88, 11.541, 11.511], [4.97, 3.951, 0.379], [13.624, 2.939, 9.959], [10.296, 0.081, 2.8], [12.118, 3.714, 2.996], [1.103, 2.428, 0.945], [10.81, 8.171, 7.352], [1.47, 5.013, 4.604], [8.672, 11.442, 8.39], [11.516, 9.375, 4.911], [3.76, 11.388, 12.087], [1.368, 10.564, 1.903], [8.401, 8.752, 3.426], [8.998, 11.001, 2.016], [5.361, 7.029, 2.964], [13.128, 13.809, 2.008], [4.931, 10.853, 2.01], [14.123, 1.228, 5.885], [0.056, 7.352, 11.137], [5.607, 3.595, 4.689], [3.68, 8.9, 5.283], [6.35, 9.878, 8.389], [11.807, 6.646, 3.548]]}}, "structure_relaxed_by_dft": {"cubic_cell_side_angstrom": 14.195, "positions_angstrom": {"Ge": [[11.353, 11.454, 0.021], [3.903, 13.874, 13.36], [8.225, 7.037, 1.996], [9.966, 10.13, 12.64], [13.232, 9.456, 12.192], [9.043, 7.832, 12.859], [6.017, 11.011, 13.563], [9.744, 3.814, 8.088], [7.675, 14.093, 12.125], [2.837, 2.585, 4.793], [1.048, 2.209, 8.343], [13.124, 11.596, 3.308], [2.585, 9.434, 7.602], [2.665, 12.059, 3.794], [2.94, 3.43, 7.264], [6.619, 12.282, 2.962], [4.664, 11.62, 9.38], [4.614, 6.533, 8.82], [10.874, 1.237, 12.805], [9.695, 4.452, 13.925], [11.252, 5.984, 6.029], [4.328, 6.271, 5.661], [8.214, 13.074, 6.092], [1.447, 8.65, 3.806], [4.054, 0.655, 8.245], [9.503, 2.782, 3.504], [1.497, 13.802, 0.561], [11.746, 1.271, 9.466], [3.031, 3.037, 13.28], [4.051, 6.179, 1.329], [1.657, 6.422, 13.121], [5.879, 1.215, 5.236], [1.804, 6.509, 2.42], [13.525, 3.576, 5.272], [6.054, 7.816, 11.538], [12.333, 12.466, 11.947], [13.993, 9.521, 5.573], [8.731, 5.131, 10.548]], "S": [[8.399, 7.393, 10.636], [0.052, 11.749, 5.374], [5.311, 5.706, 10.73], [4.677, 2.76, 8.518], [7.7, 3.93, 8.996], [2.168, 4.607, 11.891], [6.07, 6.7, 7.178], [2.795, 5.674, 7.771], [3.982, 0.208, 6.009], [2.739, 11.591, 8.18], [3.494, 7.558, 13.775], [4.125, 1.523, 12.014], [9.291, 0.093, 13.842], [0.432, 8.836, 7.625], [11.504, 3.147, 13.814], [10.72, 1.896, 7.556], [11.35, 9.458, 10.918], [9.425, 4.692, 6.031], [8.108, 4.064, 12.411], [8.635, 4.201, 1.701], [0.343, 6.133, 0.756], [12.908, 4.839, 7.018], [7.058, 7.368, 13.749], [10.783, 5.105, 9.633], [0.134, 11.375, 11.81], [3.645, 8.509, 9.369], [10.669, 6.44, 13.585], [6.516, 11.941, 5.175], [12.885, 0.325, 12.766], [6.164, 13.418, 13.926], [2.028, 0.304, 9.075], [12.622, 9.453, 0.124], [5.603, 13.666, 9.272], [7.563, 0.993, 6.64], [9.99, 1.627, 10.809], [2.09, 14.127, 2.811]], "Te": [[12.111, 12.918, 9.266], [10.632, 13.351, 5.173], [6.368, 0.675, 2.75], [7.982, 11.355, 11.479], [5.002, 3.95, 0.483], [13.638, 2.893, 10.226], [10.385, 0.18, 2.611], [12.113, 3.751, 3.085], [1.019, 2.261, 0.42], [10.759, 8.094, 7.399], [1.466, 5.055, 4.598], [8.698, 11.675, 8.244], [11.344, 9.4, 5.018], [3.784, 11.457, 11.907], [1.202, 10.562, 1.998], [8.282, 9.001, 4.212], [8.693, 10.777, 2.141], [5.765, 7.24, 2.991], [13.494, 0.034, 2.704], [4.583, 11.042, 2.018], [14.192, 1.227, 6.117], [0.243, 7.398, 11.215], [5.399, 3.679, 4.604], [3.699, 9.125, 5.24], [6.451, 10.04, 8.262], [11.79, 6.617, 3.569]]}}, "run_times": ["melt and quench on a learned NEP in LAMMPS, and an anneal on PET-MAD-S 1.6, 6 runs (100 atoms): 1,130 to 1,279 s each on 4 vCPUs (AMD EPYC).", "r²SCAN+rVV10 relaxation in VASP, 6 runs (100 atoms): 539 to 1,518 s each on 16 vCPUs (AMD EPYC, Intel Xeon).", "r²SCAN response to a field in VASP, 4 runs (100 atoms): 947 to 2,284 s each on 16 vCPUs (AMD EPYC, Intel Xeon).", "r²SCAN+rVV10 force constants in VASP, 4 runs (100 atoms): 481 to 673 s each on 16 vCPUs (AMD EPYC, Intel Xeon).", "r²SCAN+rVV10 elastic constants in VASP, 6 runs (100 atoms): 591 to 1,315 s each on 16 vCPUs (AMD EPYC, Intel Xeon).", "HSE06 levels in VASP, 4 runs (100 atoms): 121 to 412 s each on 16 vCPUs (AMD EPYC).", "r²SCAN optical spectrum in VASP, 4 runs (100 atoms): 338 to 1,409 s each on 16 vCPUs (AMD EPYC, Intel Xeon)."]}